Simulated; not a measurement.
{"material": "amorphous Sn₅₂Ge₃₀In₁₈ oxide", "nominal_atomic_percent": {"Ge": 10.31, "In": 6.19, "O": 65.64, "Sn": 17.87}, "how_its_cells_were_made": "The learned potential PET-MAD-S 1.6 cooled 6 melts of about 98 atoms (starting temperature 3400 to 4100 K) at 76 to 91 K/ps, with its pressure corrected to DFT's, to 45% of their starting temperature, and then to 300 K in a few ps. VASP, in r²SCAN+rVV10 without spin, then relaxed each glass's atoms and volume at 0 K. Springs kept the hot anions from pairing. So fast a quench leaves more disorder than a real glass has, and the composition may really crystallise or unmix.", "cell": "Number 3 of 6. One cell's values scatter about the glass's.", "atoms_in_the_cell": {"Ge": 10, "In": 6, "O": 65, "Sn": 18}, "structure": {"method": "A learned potential's quench, last relaxed in r²SCAN+rVV10 by our DFT code.", "cubic_cell_side_angstrom": 10.718, "positions_angstrom": {"Ge": [[9.0, 2.22, 1.01], [0.67, 2.49, 6.69], [9.97, 10.5, 10.39], [2.18, 0.66, 9.95], [0.94, 5.33, 5.42], [2.13, 9.72, 7.03], [6.06, 1.77, 2.22], [6.32, 10.52, 7.26], [3.05, 2.98, 8.05], [3.15, 7.58, 3.35]], "In": [[7.96, 3.66, 4.51], [8.05, 8.36, 9.33], [10.02, 5.83, 10.15], [1.89, 9.61, 1.47], [4.47, 8.89, 9.23], [7.8, 8.72, 4.73]], "O": [[3.6, 3.82, 3.76], [9.89, 3.68, 0.79], [6.38, 8.94, 8.21], [4.4, 6.45, 3.81], [0.55, 1.0, 5.7], [2.67, 2.6, 6.29], [0.5, 9.15, 6.52], [6.78, 5.52, 4.0], [1.84, 0.32, 8.12], [0.19, 9.2, 0.35], [0.93, 9.99, 3.31], [3.05, 10.07, 5.66], [2.03, 7.65, 4.68], [5.7, 8.62, 5.15], [4.22, 5.54, 1.21], [3.39, 2.0, 9.6], [7.08, 8.2, 2.72], [3.72, 4.54, 8.68], [5.86, 8.32, 0.15], [6.65, 5.93, 9.05], [7.7, 4.1, 6.8], [2.31, 5.42, 6.46], [0.92, 2.5, 3.16], [2.39, 7.51, 1.78], [0.48, 1.07, 10.18], [8.28, 9.77, 0.18], [10.7, 3.88, 5.82], [9.55, 9.98, 4.74], [3.84, 9.17, 2.93], [4.84, 2.63, 7.55], [4.81, 6.53, 7.25], [9.41, 7.1, 8.51], [6.67, 5.34, 1.52], [4.78, 0.06, 8.32], [2.96, 9.82, 10.33], [2.03, 4.0, 1.28], [5.24, 4.47, 5.86], [9.39, 7.62, 3.65], [2.86, 8.36, 7.87], [5.89, 0.7, 0.54], [1.43, 6.01, 9.46], [9.18, 4.83, 3.19], [9.51, 9.96, 8.7], [2.47, 0.94, 1.17], [8.71, 1.58, 10.14], [5.59, 0.67, 5.79], [9.67, 0.8, 1.79], [0.36, 6.01, 1.19], [7.58, 6.95, 6.11], [6.08, 2.82, 3.85], [3.9, 6.9, 9.85], [9.74, 1.85, 7.4], [3.84, 1.27, 3.81], [9.42, 4.47, 8.66], [8.9, 1.9, 4.43], [7.85, 10.05, 6.42], [10.42, 6.5, 5.92], [7.08, 1.15, 8.19], [8.43, 6.87, 0.42], [6.24, 0.12, 2.97], [1.29, 3.07, 8.25], [6.53, 3.36, 9.42], [4.79, 2.86, 1.59], [7.52, 2.64, 1.82], [1.27, 5.37, 3.74]], "Sn": [[5.65, 6.55, 5.45], [0.27, 4.34, 2.36], [2.33, 5.89, 0.53], [2.85, 2.46, 2.37], [2.89, 6.35, 8.08], [5.47, 1.61, 9.44], [5.19, 4.67, 2.81], [10.45, 0.92, 3.71], [8.22, 6.46, 2.39], [9.75, 10.62, 6.8], [6.72, 9.64, 1.37], [5.71, 6.28, 0.03], [4.59, 10.22, 4.46], [8.36, 2.77, 8.52], [4.48, 2.62, 5.29], [5.68, 4.59, 7.85], [0.25, 8.48, 4.53], [8.92, 5.81, 7.11]]}}, "density": {"method": "The volume that VASP's r²SCAN+rVV10 gave after the learned potential's quench.", "known_error": "It was 4% from the measured density (root mean square) in 45 oxide glasses and dense films.", "g_per_cm3": 6.19}, "thermal_conductivity": {"method": "Calculated by the harmonic theory of Allen and Feldman, in r²SCAN+rVV10 without spin, by our plane-wave PAW DFT code. That relaxed the cell's atoms again at its volume, to 0.003 eV/Å, and found its force constants by perturbation theory, at 500 eV and Γ. They were interpolated to 4×4×4 wavevectors, with the long-ranged forces of the Born charges. A mode's diffusivity sums its couplings to the others by the heat flux, and we gave that sum's delta function a Gaussian's standard deviation of 1.1 meV, which is four spacings of the lower half of the modes. The modes have Bose–Einstein statistics, and the structure is frozen at every temperature. Anharmonicity, the long free paths of sound waves, any electrons' heat and a film's interfaces are left out.", "known_error": "It usually reads low, and it failed its check on films. For about 55 bulk oxide glasses at room temperature, it gave a median 0.8 of the measured value, and 0.65 to 1.1 for eight in ten. About a quarter of those were measured as diffusivities, which we multiplied by our own heat capacities. For 19 oxide and nitride films the median was 0.8 too, but that range was 0.5 to 1.6, and it predicted the changes between one laboratory's films no better than assuming none. In–Zn and In–Ga–Zn oxides read 0.45 to 0.75, and no oxide of Hf or Zr could be checked. Other temperatures are nearly unchecked, and the cold values can be much lower still, as Si₃N₄'s was at 100 K.", "at_300_k_w_per_m_k": 0.786, "along_x_y_and_z_at_300_k_w_per_m_k": [0.804, 0.771, 0.784], "by_temperature_w_per_m_k": {"100 K": 0.422, "150 K": 0.567, "200 K": 0.667, "250 K": 0.737, "300 K": 0.786, "400 K": 0.847, "500 K": 0.88, "600 K": 0.9}}, "dielectric_response": {"method": "Perturbation theory in r²SCAN+rVV10 by our DFT code, on a shifted 2×2×2 mesh, with the ions' part from the harmonic modes at Γ. One soft mode can dominate that part in a cell.", "known_error": "These weren't themselves checked against measurements. In 356 oxide cells both constants were a median 2% above those of a method in VASP, whose static constant erred by about 25% against measured oxides. That one was 1.6 to 1.8 times too high for five of nine films with much La or Zr, and only 0.4 to 0.6 of the four highest measured constants, those of Nb₂O₅, SrTa₂O₆, LaLuO₃ and a bismuth borate.", "electronic_dielectric_constant": 4.12, "static_dielectric_constant": 13.6, "mean_born_charges_e": {"Ge": 3.68, "In": 3.39, "O": -2.03, "Sn": 4.15}}, "run_times": ["r²SCAN+rVV10 relaxation, perturbation theory with a field and Allen–Feldman sums in our DFT code (99 atoms): 643 s on 16 vCPUs (AMD EPYC)."]}